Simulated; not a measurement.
{"formula": "Na2SeO4", "space_group": "Fddd", "property": "Seebeck coefficient against doping and temperature", "of": {"carriers": "electrons"}, "method": {"name": "Boltzmann equation at a constant relaxation time, on HSE06's bands with spin–orbit coupling, as our own script fitted them to its levels and r²SCAN's", "program": "The DFT code and BoltzTraP2 26.3.1", "known_error": "In our only tests with gaps over 1 eV in r²SCAN, on three oxides and TiCoSb, whose gaps reach 2.2 eV, it fell short of all 14 measured coefficients, typically by a third."}, "notes": ["BoltzTraP2 interpolated the bands from 121 k-points that symmetry leaves distinct, and misses further points near the edges by about 1 meV.", "Each mass is that of one parabolic band with as many electrons and the same conductivity or Seebeck coefficient.", "The values without an axis are for grains of all orientations side by side.", "While one sign of carrier conducts, the coefficient depends on how the relaxation time changes with energy, and not on its length. The second set of values has scattering in proportion to the density of states, which in doped crystals missed measurements by more, nearly always falling short, and sometimes had the wrong sign.", "The highest power factor is sought among the dopings of 10¹⁷ to 10²¹ per cm³ that give the coefficient the carriers' own sign, and leave the Fermi level within 0.5 eV of the gap.", "Doping only moves the Fermi level in the static crystal's bands, which is crude at 10²¹ per cm³. Phonon drag and polarons are left out, and whether the crystal can be so doped or so heated isn't calculated.", "The remaining notes are on the crystal's structure and ground state.", "The gap in r²SCAN is typically 20 to 30% too narrow, by our tests."], "caution": "Some of these results are doubtful; see the notes after them.", "structure": {"origin_choice": 2, "cell": {"a": 6.091, "b": 10.09, "c": 12.549}, "sites": [["Na", "16f", 0.125, 0.4403, 0.125], ["Se", "8a", 0.125, 0.125, 0.125], ["O", "32h", 0.03, 0.2763, 0.4477]], "relaxed_in": "r²SCAN", "starting_structure": "a measured one from the Crystallography Open Database"}, "values": {"net_doping_per_cm3": [1e+18, 1e+19, 1e+20, 1e+21], "seebeck_coefficient_microvolt_per_K": {"300 K": [-407, -216, -70, null], "600 K": [-497, -302, -126, null], "900 K": [-551, -354, -169, null]}, "seebeck_coefficient_with_scattering_by_density_of_states_microvolt_per_K": {"300 K": [-357, -173, -45, null], "600 K": [-448, -254, -89, null], "900 K": [-500, -304, -125, null]}, "seebeck_coefficient_by_axis_microvolt_per_K": {"a": {"300 K": [-408, -216, -70, null], "600 K": [-497, -302, -126, null], "900 K": [-550, -354, -169, null]}, "b": {"300 K": [-408, -216, -70, null], "600 K": [-497, -302, -127, null], "900 K": [-551, -354, -169, null]}, "c": {"300 K": [-406, -216, -70, null], "600 K": [-497, -301, -126, null], "900 K": [-551, -354, -169, null]}}, "conductivity_over_relaxation_time_1e18_per_ohm_m_s": {"300 K": [0.054, 0.54, 5.2, null], "600 K": [0.053, 0.53, 5.1, null], "900 K": [0.051, 0.51, 5.0, null]}, "conductivity_over_relaxation_time_by_axis_1e18_per_ohm_m_s": {"a": {"300 K": [0.056, 0.56, 5.4, null], "600 K": [0.055, 0.55, 5.3, null], "900 K": [0.053, 0.53, 5.2, null]}, "b": {"300 K": [0.057, 0.57, 5.5, null], "600 K": [0.056, 0.55, 5.4, null], "900 K": [0.054, 0.54, 5.2, null]}, "c": {"300 K": [0.049, 0.49, 4.7, null], "600 K": [0.048, 0.48, 4.6, null], "900 K": [0.046, 0.46, 4.5, null]}}, "fermi_level_above_the_conduction_band_bottom_eV": {"300 K": [-0.06, 0.01, 0.15, null], "600 K": [-0.17, -0.04, 0.13, null], "900 K": [-0.3, -0.12, 0.1, null]}, "conductivity_mass_in_electron_masses": {"300 K": [0.52, 0.52, 0.54, null], "600 K": [0.53, 0.54, 0.55, null], "900 K": [0.55, 0.55, 0.57, null]}, "seebeck_mass_in_electron_masses": {"300 K": [0.51, 0.51, 0.52, null], "600 K": [0.51, 0.52, 0.52, null], "900 K": [0.52, 0.52, 0.52, null]}, "highest_power_factor_over_relaxation_time_1e10_W_per_m_K2_s": {"300 K": 3.0, "600 K": 8.2, "900 K": 15}, "doping_at_that_power_factor_per_cm3": {"300 K": 3e+19, "600 K": 9e+19, "900 K": 2e+20}, "seebeck_coefficient_at_that_power_factor_microvolt_per_K": {"300 K": -130, "600 K": -136, "900 K": -135}, "gap_of_these_bands_eV": 5.65}, "ground_state": {"method": "r²SCAN", "program": "dft", "energy_above_hull_meV_per_atom": 0, "magnetic_order": "none"}, "notes_on_the_results": {"notes": ["The bands are r²SCAN's, corrected by a fit to HSE06's own levels at 38 k-points. Near the edges the fit misses a point that is left out of it by about 2 meV, on average.", "The bands have a gap of 5.65 eV, against a gap of 4.38 eV in r²SCAN with spin–orbit coupling.", "Within 0.3 eV of their bottom, the conduction bands have minima at Γ (one valley).", "A null Seebeck coefficient at one doping is where the Fermi level would lie over 0.5 eV beyond the gap, which wasn't calculated.", "The remaining notes are on the crystal's structure and ground state.", "Learned potentials relaxed some other structures of this formula and put them higher, and DFT didn't calculate them, so one may still be lower."]}, "run_times": {"this_property": ["r²SCAN+SOC single point with band energies, 5 runs (14 atoms, 48 k-points): from 8 s (bands at 4 k-points) to 22 s (bands at 80 k-points) on 16 vCPUs (AMD EPYC), summing to 61 s.", "Gaussian-process model of a hybrid's correction to the bands, 3 runs: 1 to 2 s each on 4 vCPUs (AMD EPYC), summing to 4 s.", "HSE06+SOC single point with band energies, 2 runs (14 atoms, 3×3×3 k-mesh, light settings): 66 s (bands at 12 k-points) and 72 s (bands at 18 k-points) on 16 vCPUs (AMD EPYC).", "BoltzTraP2, band interpolation and Boltzmann transport (14 atoms, 10 bands, 121 irreducible k-points): 6 s on 4 vCPUs (AMD EPYC).", "BoltzTraP2, band interpolation and search for valleys (14 atoms, 10 bands, 121 irreducible k-points): 3 s on 4 vCPUs (AMD EPYC).", "Together these used 54 vCPU-minutes."]}}